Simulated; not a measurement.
{"step": "SiH3CH3* → CH3* + SiH3*", "covered_by": "PF3*, 2 in the cell, or 1.8 a nm²", "face": "CoSi₂(111)", "about": "Part of a network of reactions for the thermal atomic layer deposition of CoSi2 on itself. The slab was cut from the crystal at rev-vdW-DF2's lattice (a = 5.349 Å), and is 10.7 Å thick, with its lowest 50% of atoms held and Si outermost. In rev-vdW-DF2 it had the lowest surface energy of 18 endings of 9 low-index faces that aren't polar, each in its smallest cell, at chemical potentials midway between those of the film's equilibria with its two neighbouring solids. In rev-vdW-DF2's tests of this slab with Cl, CO and an adatom, a finer k-mesh than the energies' moved an energy of adsorption by up to 0.02 eV (1.6%), a wider cell (where the site was the same) by 0.01 eV (1.2%), and more held layers by 0.09 eV (7.5%), where the percentages are of those energies' mean size.", "method": "Plane-wave PAW DFT in our DFT code. rev-vdW-DF2 made the structures and vibrations, from starts that learned potentials proposed, and r²SCAN+rVV10, optB88-vdW and RPBE are single points on those structures. optB88-vdW is close kin to rev-vdW-DF2, so their agreement shows little. RPBE has no dispersion, so it binds large fragments too weakly, to the slab and to each other. A star marks what is adsorbed. Energies are electronic, with no zero-point energy unless they say so. PET-MAD ran with D3 dispersion. The slab is Co36Si72, with its lowest 54 atoms held, in a cell of 1.12 nm² by 30 Å, with a dipole correction. Its k-mesh is 2×2 shifted for structures and 3×3 shifted for energies, which are extrapolated from a Gaussian smearing of 0.2 eV. Each energy had a search for lower electronic states. rev-vdW-DF2's also tested for a magnet, and the other methods have spin only where it found one. In a bond or a structure the slab's atoms are marked (s) and the layer's (l), and z is from the slab's highest atom under the layer alone. Atoms count as bonded within 1.22 times the sum of their covalent radii plus 0.1 Å, and hollows of different stacking aren't told apart. Wavenumbers are with the slab held still, so by the reduced mass the stretch of a bond to one of its atoms is too low, by up to about half where that atom is much the lighter. The layer is held still too, so the stretch of a heavy atom's bond to one of its light atoms can be several times too low. The layer's copies are spectators, and whatever the equation names is added to them. Every structure has that same count, which stay whole on the slab but are arranged anew, and its energy is taken against the layer alone, as its own search arranged it, which needn't be the lowest way. What is added can squeeze the spectators into the rest of a small cell, which can cost more than on a wide face at this coverage. Only a metal atom that is added, bare or in a complex, may bond to spectators, and not if one of its ligands is their like. Any other bond to one counts as another species, and so as another step. Whether such a layer would form, or last at a process's temperature, isn't tested here. Each reactant and product is at its lowest found, in a cell of its own with the whole layer. But SiH3CH3* was sought by landing the free molecule, so a lower form may lie behind a barrier. A path may pass through such a form, and the values still count from the given one.", "the_layer_alone_in_rev-vdW-DF2": {"copies_by_their_bonds": {"P to 1 Co": 2}}, "search": "The learned potential PET-MAD began 18 scans and 40 guesses with the bonds half made, tried tops in 96 further arrangements of the spectators, and refined the lowest. DFT tried 3 of its lowest paths, and a lower one may exist. Moves between sites, of the spectators too, are taken to be faster than the step.", "known_errors": ["Against 15 barriers of small molecules on Ru, Rh, Ir and NiAl, derived from measurements (three are those of functionals that match molecular beams, one of them RPBE), the mean absolute error was 0.41 eV (46% of the mean size) in rev-vdW-DF2, 0.50 (55%) in r²SCAN+rVV10, 0.35 (39%) in optB88-vdW and 0.16 (18%) in RPBE. On average rev-vdW-DF2 put the 7 from the gas 0.56 eV (77%) too low, the 5 splittings on the surface 0.29 eV (31%) too low and the 3 recombinations 0.28 eV (22%) too high. In rev-vdW-DF2, 29 differences between them of over 0.2 eV (0.87 on average) were 58% off, and 86% had the right sign. So rev-vdW-DF2 missed our pass mark (0.2 eV and 25%, with differences under 50% off and 85% right in sign). RPBE met it. Trends between faces are barely tested. No measured case had a halogen, a precursor or a large ligand, or was on Mo or a silicide.", "That check is of clean faces. Among spectators only two values were checked, water's binding among O on Ru and CO's barrier to burning among O on Rh (with 0.44 of a layer, against the measured 0.5), and the mean absolute error was 0.18 eV (20% of the mean size) in rev-vdW-DF2, 0.33 (37%) in r²SCAN+rVV10, 0.18 (21%) in optB88-vdW and 0.27 (30%) in RPBE. These are too few for a pass.", "A lower arrangement may exist. A fragment that is no step's reactant has seldom had such a start.", "Of 161 random states and tops on covered faces, a search twice as long from another seed found one lower by over 0.1 eV for 29 (18%), by 1.12 eV at most, and only a higher one for 25. It found one for 1 of the 2 that had none.", "In 14 random cases with no spin in the narrower cells, VASP's r²SCAN+rVV10 gave the saddles' heights over their two ends within 0.008 eV of this program's on average (1.0% of their mean size), and 0.04 eV at worst."], "outcome": "The top is a saddle that was converged on DFT's forces, with a negative curvature along its mode. DFT relaxations from its two sides gave the structures before and after it. Those could stop at 0.05 eV/Å, so either may be a shelf and no true minimum.", "top_above_the_reactants_eV": {"covered": {"rev-vdW-DF2": 1.65, "r²SCAN+rVV10": 1.64, "optB88-vdW": 1.74, "RPBE": 1.91, "range": "0.27 eV, 16% of their mean size (0.10 eV without RPBE)"}, "clean": {"rev-vdW-DF2": 1.71, "r²SCAN+rVV10": 1.65, "optB88-vdW": 1.8, "RPBE": 1.96}}, "top_above_the_free_molecule_eV": {"covered": {"rev-vdW-DF2": 1.32, "r²SCAN+rVV10": 1.32, "optB88-vdW": 1.31, "RPBE": 2.04, "range": "0.73 eV, 49% of their mean size (0.01 eV without RPBE)", "signs": "agree"}, "clean": {"rev-vdW-DF2": 1.43, "r²SCAN+rVV10": 1.37, "optB88-vdW": 1.46, "RPBE": 2.1}}, "top_above_the_products_eV": {"covered": {"rev-vdW-DF2": 2.25, "r²SCAN+rVV10": 2.48, "optB88-vdW": 2.21, "RPBE": 2.21, "range": "0.27 eV, 12% of their mean size (0.27 eV without RPBE)"}, "clean": {"rev-vdW-DF2": 2.44, "r²SCAN+rVV10": 2.64, "optB88-vdW": 2.41, "RPBE": 2.41}}, "reaction_energy_eV": {"covered": {"rev-vdW-DF2": -0.6, "r²SCAN+rVV10": -0.84, "optB88-vdW": -0.47, "RPBE": -0.3, "range": "0.54 eV, 98% of their mean size (0.37 eV without RPBE)", "signs": "agree"}, "clean": {"rev-vdW-DF2": -0.74, "r²SCAN+rVV10": -0.99, "optB88-vdW": -0.61, "RPBE": -0.44}}, "rise_of_the_top_from_the_clean_face_eV": {"rev-vdW-DF2": -0.11, "r²SCAN+rVV10": -0.06, "optB88-vdW": -0.14, "RPBE": -0.06, "range": "0.08 eV, of values near zero (0.08 eV without RPBE)", "signs": "agree"}, "rates": {"about": "By transition-state theory, at kT/h over the highest in free energy of the top and the two sides, with no tunnelling, diffusion or count of equivalent paths. Where two fragments meet, a constant is per site, and is to be multiplied by both coverages. The adsorbate's atoms vibrate harmonically on a rigid slab, with imaginary modes and those under 50 cm⁻¹ raised to that, which understates the entropy of what is loosely bound. They leave out the layer's own vibrations and the entropy of its arrangements.", "°C": [200, 300, 400], "forward": {"rev-vdW-DF2_zero_point_change_to_the_top_eV": -0.05, "rev-vdW-DF2_prefactor_over_the_top_at_300_°C_per_s": "2.8e+11", "log10_rate_constant_per_s": {"rev-vdW-DF2": [-5.6, -2.6, -0.5], "r²SCAN+rVV10": [-5.5, -2.5, -0.4], "optB88-vdW": [-6.6, -3.4, -1.2], "RPBE": [-8.3, -4.9, -2.4], "range": [2.8, 2.4, 2.0], "range_without_RPBE": [1.1, 0.9, 0.8]}}, "backward": {"rev-vdW-DF2_zero_point_change_to_the_top_eV": -0.04, "rev-vdW-DF2_prefactor_over_the_top_at_300_°C_per_s": "9.5e+12", "log10_rate_constant_per_s": {"rev-vdW-DF2": [-10.6, -6.5, -3.5], "r²SCAN+rVV10": [-13.1, -8.5, -5.3], "optB88-vdW": [-10.2, -6.1, -3.2], "RPBE": [-10.2, -6.1, -3.2], "range": [2.9, 2.4, 2.1], "range_without_RPBE": [2.9, 2.4, 2.1]}}, "from_the_gas": {"about": "Of an ideal gas that is trapped at every collision, and then either leaves or takes this step, on 15 sites a nm². It assumes a free way to where the path begins, which may be a ready hole in the layer, so the real chance may be orders of magnitude lower.", "collisions_per_site_and_s_at_10_Pa": [12000.0, 11000.0, 10000.0], "log10_chance_per_collision_if_the_way_in_is_free": {"rev-vdW-DF2": [-17.2, -14.7, -12.8], "r²SCAN+rVV10": [-17.2, -14.7, -12.8], "optB88-vdW": [-17.2, -14.7, -12.8], "RPBE": [-25.0, -21.1, -18.3], "range": [7.8, 6.4, 5.5], "range_without_RPBE": [0.0, 0.0, 0.0]}}}, "in_rev-vdW-DF2": {"apart": {"SiH3CH3*": "it lies clear of the slab", "CH3*": "C to 1 Si", "SiH3*": "Si to 1 Co and 3 Si"}, "along_the_path": {"before": {"eV_against_the_top_on_the_structures_mesh": -1.63, "parting_C1–Si5_Å": 1.88, "bonded": "no bond to the slab"}, "top": {"eV_against_the_top_on_the_structures_mesh": 0.0, "parting_C1–Si5_Å": 2.44, "bonded": "C to 1 Si"}, "after": {"eV_against_the_top_on_the_structures_mesh": -1.81, "parting_C1–Si5_Å": 3.94, "bonded": "C to 1 Si; Si to 1 Si"}}, "at_the_top": {"bonds_to_the_slab_Å": {"C1–Si(s)": [2.0]}, "own_bonds_Å": {"C1–H2": 1.1, "C1–H3": 1.11, "C1–H4": 1.1, "Si5–H6": 1.49, "Si5–H7": 1.49, "Si5–H8": 1.49}, "bader_charge_e": -0.1, "bader_charges_e": {"C1": -0.66, "H2": 0.05, "H3": 0.01, "H4": 0.07, "Si5": 2.31, "H6": -0.63, "H7": -0.62, "H8": -0.64}, "work_function_eV": {"the_layer_alone": 5.28, "with_it": 4.56}, "wavenumbers_cm-1": "300i 45 87 124 152 202 284 324 396 503 740 794 848 897 939 948 1256 1378 2151 2180 2206 2809 2991 3041", "to_the_nearest_spectators_Å": ["H4–F(l) 2.76", "H7–F(l) 4.21"], "structure_Å": "C1 0.00 0.00 1.95; H2 -1.03 -0.39 2.02; H3 0.15 1.09 1.79; H4 0.67 -0.40 2.73; Si5 -1.48 1.65 2.97; H6 -2.92 1.50 2.64; H7 -0.91 3.02 2.96; H8 -1.16 0.97 4.25; Si(s) 0.39 -0.41 0.03; F(l) 2.98 -1.89 2.59; F(l) 2.97 4.62 2.59"}}, "notes": ["In RPBE the reactant lies above the free molecule at this structure, so barriers and rates from that state mean little there."], "run_times": ["a search for a fragment's layers with the learned potential PET-MAD (144 atoms): 6,274 s on 16 vCPUs (AMD EPYC).", "anneals by molecular dynamics, and relaxations with a learned potential, and not DFT (116 atoms): 152 s on one shared H100.", "relaxations with a learned potential, and not DFT (116 atoms): 1 s on one shared H100.", "rev-vdW-DF2 relaxation of a slab in our DFT code, 3 runs (116 atoms): 49 to 92 s each on 16 vCPUs (AMD EPYC).", "rev-vdW-DF2 single point on a slab in our DFT code, with a search for lower electronic states, 4 runs (116 to 124 atoms): 32 to 1,046 s each on 16 vCPUs (AMD EPYC, Intel Xeon).", "a search for a fragment's poses with the learned potential PET-MAD (116 atoms): 363 s on 16 vCPUs (AMD EPYC).", "a search for a step's saddles with the learned potential PET-MAD, 2 runs (116 to 124 atoms): 3,020 to 3,886 s each on 16 vCPUs (AMD EPYC, Intel Xeon).", "a search for a fragment's poses among spectators with the learned potential PET-MAD (124 atoms): 405 s on 16 vCPUs (AMD EPYC).", "rev-vdW-DF2 search for a saddle and its ends in our DFT code, with the learned potential PET-MAD choosing the steps (124 atoms): 3,336 s on 16 vCPUs (Intel Xeon).", "r²SCAN+rVV10 single point on a slab in our DFT code, with a search for lower electronic states, 2 runs (116 to 124 atoms): 189 to 388 s each on 16 vCPUs (AMD EPYC).", "optB88-vdW single point on a slab in our DFT code, with a search for lower electronic states, 2 runs (116 to 124 atoms): 61 to 75 s each on 16 vCPUs (AMD EPYC).", "RPBE single point on a slab in our DFT code, with a search for lower electronic states, 2 runs (116 to 124 atoms): 74 to 171 s each on 16 vCPUs (AMD EPYC, Intel Xeon).", "rev-vdW-DF2 force constants of an adsorbate by finite differences in our DFT code, 2 runs (124 atoms): 536 to 997 s each on 16 vCPUs (AMD EPYC, Intel Xeon)."]}